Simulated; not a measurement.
{"formula": "LaNi3Zn2", "space_group": "P6/mmm", "property": "relaxed structure and formation energy", "method": {"name": "r²SCAN", "program": "our DFT code", "known_error": "On alloys and other crystals with few anions or none in our tests, it missed measured formation enthalpies by 0.05 eV per atom and volumes by 1.5% on average. Its competing phases and elements may have used any of our builds. Put on one zero, their energies agreed within 0.13 meV per atom in nine of ten, but about one magnetic run in fifty ended in another state."}, "notes": ["A learned potential took the relaxation's first steps, and DFT finished it. No distortion of lower symmetry was looked for, except any that an order of spins or orbitals brings, so the crystal may be unstable against one.", "The hull is built from a list of measured and predicted phases of these elements, in the same method. Most of those were relaxed by a learned potential and then loosely by DFT, which in a few left the potential's cell as it was.", "In our tests the cohesive energies of 22 transition metals missed by 0.4 eV per atom on average, and a compound carries its elements' errors in proportion.", "The states at the Fermi level are averaged over about 0.1 eV.", "The formation energy is relative to double hcp La, ferromagnetic fcc Ni and hcp Zn.", "The relaxed crystal is itself among the listed phases, one from the Materials Project."], "caution": "Some of these results are doubtful; see the notes after them.", "values": {"formation_energy_eV_per_atom": -0.335, "energy_above_hull_meV_per_atom": 30, "cohesive_energy_eV_per_atom": 3.81, "band_gap_eV": 0.0, "states_at_fermi_level_per_eV_per_atom": 0.47, "unenhanced_sommerfeld_coefficient_mJ_per_K2_per_mol_of_atoms": 1.1, "density_g_per_cm3": 8.1, "volume_Å3_per_atom": 15.23, "magnetic_order": "none", "dimensions_of_bonding": 3, "is_polar": false, "nearest_neighbours_Å": {"Ni–Zn": 2.45, "La–Zn": 3.02}, "neighbours": {"La": "6 Zn at 3.02 Å, 12 Ni at 3.25 Å and 2 La at 3.85 Å", "Ni": "4 Zn at 2.45 Å, 4 Ni at 2.62 Å and 4 La at 3.25 Å [icosahedron]", "Zn": "6 Ni at 2.45 Å, 3 La at 3.02 Å and 3 Zn at 3.02 Å"}, "lowest_mixture_of_other_formulas": [{"formula": "LaNi2Zn3", "space_group": "P6/mmm", "share_of_atoms": 0.5, "formation_energy_eV_per_atom": -0.367, "structure_is_by_analogy": true}, {"formula": "LaNi4Zn", "space_group": "Cmmm", "share_of_atoms": 0.5, "formation_energy_eV_per_atom": -0.304, "structure_is_by_analogy": true}], "energy_above_that_mixture_meV_per_atom": 1}, "structure": {"cell": {"a": 5.237, "c": 3.846}, "sites": [["La", "1a", 0, 0, 0], ["Ni", "3g", 0.5, 0, 0.5], ["Zn", "2c", "1/3", "2/3", 0]], "relaxed_in": "r²SCAN", "before_relaxation": {"source": "a calculated one from the Materials Project", "space_group": "P6/mmm", "cell": {"a": 5.232, "c": 3.857}, "sites": [["La", "1a", 0, 0, 0], ["Ni", "3g", 0.5, 0, 0.5], ["Zn", "2c", "1/3", "2/3", 0]]}}, "repeats": [{"of": "relaxation and ground state", "report": ["VASP relaxed LaNi₃Zn₂ again in r²SCAN, from our DFT code's structure but with its own starting spins, with VASP's own PAW files and energies of the elements. Our DFT code's values are in brackets.", "It has space group P6/mmm, with a = 5.236 Å (5.237 Å), c = 3.849 Å (3.846 Å).", "Formation energy: −0.335 eV per atom (−0.335).", "Volume: 15.23 Å³ per atom (15.23).", "Gap: 0.00 eV (0.00)."], "run_times": {"this_calculation": ["The learned potential PET-OMat, finite-difference Hessian to precondition DFT's relaxation (6 atoms): 10 s on 4 vCPUs (AMD EPYC)."]}}], "notes_on_the_results": {"notes": ["The crystal lies 30 meV per atom above another structure of this formula, one built by analogy with a form of TbNi₃Ga₂, in space group P6/mmm too but with its atoms arranged differently. That structure has a formation energy of −0.365 eV per atom and 15.2 Å³ per atom, and is listed with 18 atoms in its primitive cell. On its own mesh of k-points, that structure's gap is zero in r²SCAN.", "No lower state came from starting with parallel spins."]}, "run_times": {"relaxation_and_ground_state": ["The learned potential PET-OMat, first guess at the structure, which DFT may not use (6 atoms): 8 s on 4 vCPUs (AMD EPYC).", "Our DFT code, r²SCAN single point, 5 runs (6 atoms): from 5 s (441 k-points, light settings) to 12 s (1,300 k-points) on 4 vCPUs, summing to 34 s.", "Our DFT code, r²SCAN relaxation (6 atoms, 490 k-points, 5 steps): 3 s on one H100 GPU.", "Our DFT code, r²SCAN relaxation (6 atoms, 1,300 k-points, 4 steps): 9 s on 4 vCPUs (AMD EPYC 9R45).", "Our DFT code, r²SCAN single point with band energies (6 atoms, 640 k-points, bands at 213 k-points): 8 s on 4 vCPUs (Intel Xeon 6975P-C).", "Together these used 3.9 vCPU-minutes and 3 s of an H100."]}}